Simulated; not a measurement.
{"formula": "SrZn5", "space_group": "P6/mmm", "property": "shifts of the vibrations at Γ with pressure", "method": {"name": "harmonic modes at Γ, from force constants by perturbation theory in r²SCAN, in cells with 2% less and more volume, with the shape and atoms relaxed", "program": "The DFT code, with our own scripts for the modes and their slopes", "known_error": "In our only test on a metal, Sb, the slope was nearly twice the measured one, while in 14 insulators without moments, half of 62 measured slopes, all under 10 cm⁻¹ per GPa, were met within 0.4."}, "notes": ["A Grüneisen parameter is −d ln ν/d ln V, and a slope is that times the frequency over the bulk modulus, both at zero pressure and 0 K.", "In our tests, two codes' Grüneisen parameters differed by up to 0.15 for lines above 170 cm⁻¹, and mostly by up to 0.4 for those from 90 to 150, and none under 90 was compared. For a line near 90 cm⁻¹ that pressure softens fast, they were −5.9 and −4.4.", "In our tests on 20 non-magnetic metals in r²SCAN, 1.5 times the k-points along each axis changed the highest line's Grüneisen parameter by 3% or less in 18, and by 10 and 14% in the other two.", "The k-points can move a metal's low modes far: in our tests a denser mesh raised one by half in one metal, and made a large imaginary one real in another.", "The remaining notes are on the crystal's structure and ground state.", "A real form can lie above another if it is made at high pressure or temperature. DFT can also misrank two forms, as r²SCAN puts rutile above anatase, and hcp Co above bcc."], "caution": "Some of these results are doubtful; see the notes after them.", "values": {"highest_mode_slope_cm-1_per_GPa": 6.3, "highest_mode_gruneisen_parameter": 1.9, "least_gruneisen_parameter_of_modes_from_50_cm-1": 0.9, "modes": [{"frequency_cm-1": 94, "symmetry": "E1u", "allowed_in": "infrared", "gruneisen_parameter": 2.3, "slope_cm-1_per_GPa": 3.3, "kinetic_energy_and_motion": "Zn 97%"}, {"frequency_cm-1": 96, "symmetry": "A2u", "allowed_in": "infrared", "gruneisen_parameter": 1.5, "slope_cm-1_per_GPa": 2.2, "kinetic_energy_and_motion": "Sr 77%, Zn 23%"}, {"frequency_cm-1": 100, "symmetry": "B1u", "allowed_in": "neither Raman nor infrared", "gruneisen_parameter": 0.9, "slope_cm-1_per_GPa": 1.4, "kinetic_energy_and_motion": "Zn 100%"}, {"frequency_cm-1": 119, "symmetry": "E2g", "allowed_in": "Raman", "gruneisen_parameter": 2.0, "slope_cm-1_per_GPa": 3.7, "kinetic_energy_and_motion": "Zn 100%"}, {"frequency_cm-1": 132, "symmetry": "E1u", "allowed_in": "infrared", "gruneisen_parameter": 2.2, "slope_cm-1_per_GPa": 4.5, "kinetic_energy_and_motion": "Zn 76%, Sr 24%"}, {"frequency_cm-1": 138, "symmetry": "E2u", "allowed_in": "neither Raman nor infrared", "gruneisen_parameter": 1.9, "slope_cm-1_per_GPa": 4.0, "kinetic_energy_and_motion": "Zn 100%"}, {"frequency_cm-1": 149, "symmetry": "B1g", "allowed_in": "neither Raman nor infrared", "gruneisen_parameter": 2.2, "slope_cm-1_per_GPa": 5.0, "kinetic_energy_and_motion": "Zn 100%"}, {"frequency_cm-1": 170, "symmetry": "E1u", "allowed_in": "infrared", "gruneisen_parameter": 1.89, "slope_cm-1_per_GPa": 5.0, "kinetic_energy_and_motion": "Sr 52%, Zn 48%"}, {"frequency_cm-1": 181, "symmetry": "B2u", "allowed_in": "neither Raman nor infrared", "gruneisen_parameter": 2.62, "slope_cm-1_per_GPa": 7.4, "kinetic_energy_and_motion": "Zn 100%"}, {"frequency_cm-1": 214, "symmetry": "A2u", "allowed_in": "infrared", "gruneisen_parameter": 1.9, "slope_cm-1_per_GPa": 6.3, "kinetic_energy_and_motion": "Zn 98%"}], "bulk_modulus_GPa": 64, "percent_change_of_axes_for_1_percent_of_volume": {"a": 0.38, "c": 0.24}}, "structure": {"cell": {"a": 5.476, "c": 4.2}, "sites": [["Sr", "1a", 0, 0, 0], ["Zn", "2c", "1/3", "2/3", 0], ["Zn", "3g", 0.5, 0, 0.5]], "relaxed_in": "r²SCAN", "starting_structure": "a calculated one from the Materials Project"}, "ground_state": {"method": "r²SCAN", "program": "dft", "energy_above_hull_meV_per_atom": 27, "magnetic_order": "none"}, "notes_on_the_results": {"notes": ["If it's really a metal, free electrons largely hide the infrared lines.", "A separate calculation of its harmonic spectrum, by frozen waves, found no imaginary mode at its own wavevectors.", "The remaining notes are on the crystal's structure and ground state.", "The crystal lies 27 meV per atom above another structure of this formula, a measured one (COD 2310336) in space group Pnma."]}, "run_times": {"this_property": ["r²SCAN relaxation in a fixed cell, 7 runs (6 atoms, 972 k-points, 1 step): 6 to 18 s each on 16 vCPUs (Intel Xeon), summing to 71 s.", "r²SCAN DFPT Γ-point phonons with their ground state, 3 runs (6 atoms, 972 k-points): 5.0 to 7.0 min each on 16 vCPUs (Intel Xeon), summing to 18 min.", "Together these used 5.1 vCPU-hours."]}}